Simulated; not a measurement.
{"property": "how strain changes a hop's barrier", "host": "rutile SnO2", "formula": "SnO2", "defect": "an interstitial Mn", "symbol": "Mn_i", "method": "Plane-wave PAW DFT, in a supercell of 120 sites with one k-point away from Γ, Gaussian smearing of 0.01 eV and no symmetry, at 0 K and without vibrations, dispersion or spin–orbit coupling. The starts are the lowest form and the highest saddle of the lowest path for long-range travel that a search with elastic bands had found in r²SCAN, without strain and with an older build. r²SCAN relaxed the atoms to 0.005 eV/Å without strain, and to 0.01 at each strain of the series. The saddle, to twice those forces, came from a minimum-mode search that tested its curvature and order once but not its ends, and was mostly followed by relaxations across that mode and our own Newton steps along it. HSE06, PBEsol and DD-r²SCAN each moved the atoms again, without strain. Each method has its own lattice and elastic constants, and its cutoff's middle is 570 eV in r²SCAN, 510 eV in HSE06, 510 eV in PBEsol and 570 eV in DD-r²SCAN. DD-r²SCAN is a dielectric-dependent global hybrid on r²SCAN, whose 24.3% of exact exchange is the inverse of r²SCAN's optical permittivity. Each relaxed cell was searched for lower electronic states, with an open shell's net spin held. A strained one starts from the unstrained structure and magnetic order, so another form may come lower under strain. Dipoles come from the stress less the perfect supercell's, averaged over the defect's own symmetry. Charged formation energies have Kumagai and Oba's correction, with r²SCAN's static permittivity and its slope in the strain. Their dipoles take the band edge's own slope, in place of the program's estimated offset. A barrier is a plain difference of energies.", "known_error": "This kind missed its check against measurements. The main methods missed five measured migration volumes, all small, by 93% of their mean size on average. Only one was in a host with a gap, germanium, where r²SCAN has the right sign but over twice the size. No saddle's anisotropy was checked. A migration volume can depend on the supercell's size, mostly in oxides and Ge. In r²SCAN a larger supercell changed 13 of 77 migration volumes by over 10% and 0.5 Å³, with a median of 19% among those. Ten of them were among the 32 in oxides, and two among the five in Ge.", "definitions": "Strain and stress are positive in tension. The conventional cell's a lies along x and its b in the plane of x and y, and tensors are listed as xx, yy, zz, yz, xz and xy. The elastic dipole is minus the formation energy's slope in the strain, with the atoms' chemical potentials fixed. The relaxation volume is that energy's slope in the pressure, where 1 Å³ is 6.24 meV/GPa. It's the crystal's change of volume at a fixed number of sites. An atom's listed neighbours are only its nearest, and may leave out bonds that are over about a tenth longer. A charged defect's values depend on where its electrons go, and have the Fermi level tied to the valence band's top unless they name the conduction band. Where a strain splits either edge, dipoles and slopes take its mean. The barrier is the saddle's energy over the lowest form's, which needn't lie beside it, and leaves out the defect's formation. The migration dipole is the saddle's less the mean over the lowest form's orientations, and a positive migration volume means that pressure raises the barrier. Under biaxial strain the crystal is a film on the named plane with a free face, and under uniaxial stress a bar along the named direction with free sides, both by linear elasticity. Slopes are for the printed orientation under each equivalent plane or direction. The series takes at each sign the one that lowers the energy most, as if the defect could turn, and does so for the form and the saddle separately, so it gives the easiest copy of this hop, which needn't be enough for long-range travel. The barrier's slopes hold only while a strain splits the lowest form's orientations by less than kT.", "notes": ["This charge needn't be the stable one at a given Fermi level.", "Without strain, one such path runs only along one line, or any equivalent one, and the search found none as low that spreads further.", "All the methods share a supercell and k-point that needn't have the host's symmetry. Where an unpaired electron has nearly equal orbitals to choose from, that can pick one or turn the dipole.", "PBEsol has no value for the lowest form, since a carrier spread over the supercell."], "host_crystal": {"space_group": "P4_2/mnm", "a_b_c_Å": {"r²SCAN": [4.76, 4.76, 3.201], "HSE06": [4.755, 4.755, 3.188], "PBEsol": [4.769, 4.769, 3.212], "DD-r²SCAN": [4.721, 4.721, 3.172]}, "volume_per_atom_Å3": {"r²SCAN": 12.08, "HSE06": 12.01, "PBEsol": 12.18, "DD-r²SCAN": 11.78}, "bulk_modulus_GPa": {"r²SCAN": 203, "HSE06": 206, "PBEsol": 187, "DD-r²SCAN": 227}, "elastic_constants_in_r²SCAN_GPa": {"C11": 255, "C12": 174, "C13": 152, "C33": 437, "C44": 100, "C66": 205}, "band_gap_eV": {"r²SCAN": 1.78, "HSE06": 2.94, "PBEsol": 0.92, "DD-r²SCAN": 4.32}, "gap_under_pressure_meV_per_GPa": {"r²SCAN": 53.5, "HSE06": 55.0, "PBEsol": 53.6, "DD-r²SCAN": 53.7}}, "lowest_form": {"charge": 2, "net_spin_μB": 5, "structure_in_r²SCAN": {"point_group_within_0.04_Å": "2/m", "in_words": "One Mn lies between the sites, with 2 O at 1.92 Å, 4 O at 2.20 Å and 2 Sn at 2.71 Å. The host's other largest moves are Sn by 0.33 Å and Sn by 0.33 Å. The largest moments, in μB, are 4.18 on Mn.", "nearest_atoms_Å": ["Mn 0.00 0.00 0.00", "O -1.05 -1.60 0.00", "O 1.05 1.60 0.00", "O -1.39 0.85 -1.48", "O 1.39 -0.85 1.48", "O 1.39 -0.84 -1.48", "O -1.39 0.84 1.48", "Sn -2.71 -0.03 0.00", "Sn 2.71 0.03 0.00"]}, "Bader_charges_and_volumes_in_r²SCAN": "Mn +1.50 e and 8.4 Å³; the perfect host's O -1.31 e and 13.2 Å³; the perfect host's Sn +2.63 e and 9.9 Å³", "elastic_dipole_eV": {"r²SCAN": [14.4, 19.5, 10.4, 0.0, 0.0, -0.1], "HSE06": [14.3, 19.3, 8.0, 0.0, 0.0, 0.6], "DD-r²SCAN": [14.5, 20.1, 8.4, 0.0, 0.0, 1.3]}, "relaxation_volume_Å3": {"r²SCAN": 12.5, "HSE06": 11.9, "DD-r²SCAN": 11.0}, "relaxation_volume_with_the_Fermi_level_at_the_conduction_band_Å3": {"r²SCAN": 29.6, "HSE06": 29.6, "DD-r²SCAN": 28.3}}, "saddle": {"charge": 2, "net_spin_μB": 5, "structure_in_r²SCAN": {"point_group_within_0.04_Å": "-4", "in_words": "One Mn lies between the sites, with 4 O at 1.98 Å and 4 Sn at 2.77 Å. The largest moments, in μB, are 4.30 on Mn, 0.11 on O, 0.11 on O and 0.11 on O.", "nearest_atoms_Å": ["Mn 0.00 0.00 0.00", "O -1.00 1.53 0.76", "O 1.00 -1.53 0.76", "O -1.53 -1.00 -0.76", "O 1.53 1.00 -0.76", "Sn -2.64 0.02 0.84", "Sn -0.02 -2.64 -0.84", "Sn 0.02 2.64 -0.84", "Sn 2.64 -0.02 0.84"]}, "Bader_charges_and_volumes_in_r²SCAN": "Mn +1.39 e and 9.2 Å³", "elastic_dipole_eV": {"r²SCAN": [16.6, 16.6, 9.6, 0.0, 0.0, 0.0], "HSE06": [17.4, 17.4, 9.0, 0.0, 0.0, 0.0], "PBEsol": [17.7, 17.7, 13.2, 0.0, 0.0, 0.0], "DD-r²SCAN": [18.0, 18.0, 9.3, 0.0, 0.0, 0.0]}, "relaxation_volume_Å3": {"r²SCAN": 12.1, "HSE06": 12.4, "PBEsol": 14.6, "DD-r²SCAN": 11.6}, "relaxation_volume_with_the_Fermi_level_at_the_conduction_band_Å3": {"r²SCAN": 29.2, "HSE06": 30.0, "PBEsol": 31.8, "DD-r²SCAN": 28.8}}, "hop": {"largest_moves_between_its_ends": "Mn by (0.0, 0.0, 1.6) Å", "barrier_eV": {"r²SCAN": 0.22, "HSE06": 0.16, "DD-r²SCAN": 0.19}, "migration_dipole_eV": {"r²SCAN": [-0.4, -0.4, -0.8, 0.0, 0.0, 0.0], "HSE06": [0.6, 0.6, 1.0, 0.0, 0.0, 0.0], "DD-r²SCAN": [0.8, 0.8, 1.0, 0.0, 0.0, 0.0]}, "migration_volume_Å3": {"r²SCAN": -0.3, "HSE06": 0.5, "DD-r²SCAN": 0.6}, "slopes_of_the_barrier": {"meV_per_%_of_biaxial_strain": {"(0 0 1)": {"r²SCAN": 2, "HSE06": -4, "DD-r²SCAN": -8}}, "meV_per_%_of_strain_under_uniaxial_stress": {"[1 0 0], [0 1 0]": {"r²SCAN": 0, "HSE06": -1, "DD-r²SCAN": -2}}}, "classical_rates_with_an_assumed_prefactor_of_1e13_per_s": {"at_400_°C": "A method's barrier is under 3 kT, so such a rate doesn't apply."}}, "agreement_of_the_methods": "Each of the defect's volumes and slopes has 3 to 4 methods. Of the 6 that aren't close to zero, they differ on the sign of 2 (the migration volume and the biaxial slope for the barrier on (0 0 1)), and their range is a median 16% of the largest size.", "series_in_r²SCAN": {"hydrostatic_pressure": {"volume_change_%": [-1.5, 0.0, 1.5], "pressure_GPa": [3.18, 0.0, -2.92], "lowest_form": {"mean_distance_from_Mn_to_its_2_nearest_O_Å": [1.927, 1.921, 1.914]}, "saddle": {"mean_distance_from_Mn_to_its_4_nearest_O_Å": [1.977, 1.981, 1.985]}, "barrier_eV": [0.215, 0.218, 0.229]}, "biaxial_strain_on_(0 0 1)": {"strain_%": [-2.0, -1.0, 0.0, 1.0, 2.0], "stress_GPa": [-6.9, -3.34, 0.0, 3.11, 6.0], "volume_change_per_unit_strain": 1.31, "lowest_form": {"mean_distance_from_Mn_to_its_2_nearest_O_Å": [1.921, 1.92, 1.921, 1.922, 1.925]}, "saddle": {"mean_distance_from_Mn_to_its_4_nearest_O_Å": [1.97, 1.976, 1.981, 1.987, 1.994]}, "barrier_eV": [0.219, 0.218, 0.218, 0.22, 0.222]}, "uniaxial_stress_along_[1 0 0]_unless_another_is_named": {"strain_%": [-1.0, 0.0, 1.0], "stress_GPa": [-1.27, 0.0, 1.29], "volume_change_per_unit_strain": 0.26, "lowest_form": {"direction": ["[1 0 0]", null, "[0 1 0]"], "mean_distance_from_Mn_to_its_2_nearest_O_Å": [1.926, 1.921, 1.926]}, "saddle": {"mean_distance_from_Mn_to_its_4_nearest_O_Å": [1.98, 1.981, 1.983]}, "barrier_eV": [0.261, 0.218, 0.262]}}, "run_times": ["r²SCAN relaxation and search for lower states of the perfect supercell, in the DFT code (120 atoms): 69 s on 8 vCPUs (AMD EPYC).", "r²SCAN relaxation and search for lower states, in the DFT code (121 atoms): 276 s on 8 vCPUs (AMD EPYC 9755).", "r²SCAN relaxations and searches for lower states under strain of the perfect supercell, in the DFT code, 4 runs (120 atoms): 148 to 257 s each on 8 vCPUs (AMD EPYC, Intel Xeon).", "r²SCAN relaxations and searches for lower states under strain, in the DFT code (121 atoms): 1,942 s on 8 vCPUs (AMD EPYC 9755).", "r²SCAN saddle search and search for lower states, in the DFT code (121 atoms): 1,222 s on 8 vCPUs (AMD EPYC 9755).", "r²SCAN saddle searches and searches for lower states under strain, in the DFT code (121 atoms): 1,619 s on 8 vCPUs (AMD EPYC 9755).", "HSE06 relaxation and search for lower states of the perfect supercell, in the DFT code (120 atoms): 27 s on one H200.", "HSE06 relaxation and search for lower states, in the DFT code (121 atoms): 24 s on one H100.", "HSE06 saddle search and search for lower states, in the DFT code (121 atoms): 24 s on one H100.", "PBEsol relaxation and search for lower states of the perfect supercell, in the DFT code (120 atoms): 44 s on 8 vCPUs (AMD EPYC).", "PBEsol relaxation and search for lower states, in the DFT code (121 atoms): 164 s on 8 vCPUs (AMD EPYC 9755).", "PBEsol saddle search and search for lower states, in the DFT code (121 atoms): 137 s on 8 vCPUs (AMD EPYC 9755).", "DD-r²SCAN relaxation and search for lower states of the perfect supercell, in the DFT code (120 atoms): 31 s on one H200.", "DD-r²SCAN relaxation and search for lower states, in the DFT code (121 atoms): 42 s on one H100.", "DD-r²SCAN saddle search and search for lower states, in the DFT code (121 atoms): 37 s on one H100."]}